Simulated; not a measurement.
{"formula": "Sc3Pt4Zn", "space_group": "P4/mmm", "property": "Bader charges", "method": {"name": "r²SCAN, with Bader's analysis of the density", "program": "our DFT code", "known_error": "In our tests on over 100 crystals, our DFT code's and VASP's mean charges of an element differed by 0.01 e in the median, and by about 0.3 e at most, in perchlorates, where our DFT code's match a calculation with all the electrons."}, "notes": ["Sites are numbered by element in the order of the structure's list, and are given only where an element's atoms differ by 0.05 e or more.", "A Bader charge is not an oxidation state: in a salt it's usually smaller, and in an alloy it also counts how the atoms share the space.", "Our own script averages the atoms' charges, and gives any maximum of the density on a bond between two like atoms of a non-metal or metalloid to those atoms.", "Electrons between the atoms, as in an electride, count as an atom's unless the density has a maximum there.", "The values leave out spin–orbit coupling."], "values": {"mean_charges_e": {"Sc": 1.68, "Pt": -1.38, "Zn": 0.49}, "charges_of_unlike_sites_e": {"Pt1": -1.62, "Pt2": -1.14}, "mean_basin_volumes_Å3": {"Sc": 9.8, "Pt": 23.3, "Zn": 11.7}}, "structure": {"cell": {"a": 3.367, "c": 11.837}, "sites": [["Sc", "1a", 0, 0, 0], ["Sc", "2g", 0, 0, 0.2624], ["Pt", "2h", 0.5, 0.5, 0.1286], ["Pt", "2h", 0.5, 0.5, 0.3842], ["Zn", "1b", 0, 0, 0.5]], "relaxed_in": "r²SCAN", "starting_structure": "a calculated one from the Alexandria database"}, "ground_state": {"method": "r²SCAN", "program": "our DFT code", "energy_above_hull_meV_per_atom": 27, "magnetic_order": "none"}, "run_times": {"this_property": ["Our DFT code, r²SCAN single point with Bader charges (8 atoms, 726 k-points): 27 s on 4 vCPUs (AMD EPYC)."]}}